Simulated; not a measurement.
{"formula": "C18H16O4", "space_group": "P-1", "property": "band gap", "method": {"name": "HSE06, without phonons or spin–orbit coupling, but for the values that name the coupling", "program": "dft", "known_error": ""}, "notes": ["Coordinates of k are in the reciprocal axes of the conventional cell."], "caution": "The crystal's structure or ground state is in some doubt; see the notes after the results.", "values": {"band_gap_eV": 3.32, "gap_type": "indirect, but nearly direct", "valence_top_at": "Γ", "conduction_bottom_at": "zone-boundary point k = (0.5, 0, −0.5)", "least_direct_gap_eV": 3.35, "least_direct_gap_at": "zone-boundary point k = (0.5, 0, −0.5)", "band_gap_with_spin_orbit_eV": 3.32}, "structure": {"cell": {"a": 7.647, "b": 10.219, "c": 10.315, "alpha": 107.54, "beta": 108.33, "gamma": 100.2}, "sites": [["C", "2i", 0.0574, 0.2428, 0.1889], ["C", "2i", 0.0789, 0.2687, 0.0702], ["C", "2i", 0.1557, 0.1592, 0.2505], ["C", "2i", 0.1601, 0.7378, 0.4457], ["C", "2i", 0.2003, 0.2103, 0.0081], ["C", "2i", 0.192, 0.8859, 0.4983], ["C", "2i", 0.2259, 0.2333, 0.8775], ["C", "2i", 0.1959, 0.6702, 0.3219], ["C", "2i", 0.2663, 0.3861, 0.8865], ["C", "2i", 0.2534, 0.9662, 0.4247], ["C", "2i", 0.2699, 0.0921, 0.1852], ["C", "2i", 0.2813, 0.124, 0.4759], ["C", "2i", 0.2911, 0.1231, 0.0659], ["C", "2i", 0.2637, 0.7505, 0.2509], ["C", "2i", 0.2883, 0.8984, 0.2996], ["C", "2i", 0.3273, 0.5308, 0.7552], ["C", "2i", 0.3977, 0.5205, 0.6327], ["C", "2i", 0.3527, -0.0222, 0.215], ["H", "2i", -0.0038, 0.6636, 0.9729], ["H", "2i", 0.0335, 0.7112, 0.7605], ["H", "2i", 0.0957, 0.1712, 0.7765], ["H", "2i", 0.1065, 0.6758, 0.5015], ["H", "2i", 0.1682, 0.9391, 0.5965], ["H", "2i", 0.1901, 0.556, 0.7326], ["H", "2i", 0.1714, 0.5548, 0.2799], ["H", "2i", 0.2679, 0.1662, 0.5814], ["H", "2i", 0.2907, 0.4403, 0.5268], ["H", "2i", 0.342, 0.193, 0.8571], ["H", "2i", 0.295, 0.6988, 0.1562], ["H", "2i", 0.38, 0.0723, 0.0163], ["H", "2i", 0.4277, 0.6247, 0.6227], ["H", "2i", 0.4219, 0.1838, 0.4858], ["H", "2i", 0.4316, 0.6119, 0.8609], ["H", "2i", 0.5312, 0.491, 0.6573], ["O", "2i", 0.1329, 0.1549, 0.3741], ["O", "2i", 0.2711, 0.4902, 0.9843], ["O", "2i", 0.2957, 0.392, 0.7666], ["O", "2i", 0.5384, 0.0627, 0.8428]], "relaxed_in": "r²SCAN+rVV10", "starting_structure": "a measured one from the Crystallography Open Database"}, "ground_state": {"method": "r²SCAN+rVV10", "program": "dft", "energy_above_hull_meV_per_atom": 197, "band_gap_eV": 2.54, "magnetic_order": "none"}, "notes_on_the_results": {"notes": ["Spin–orbit coupling doesn't change the gap in r²SCAN on this structure, and so is taken not to change HSE06's.", "The remaining notes are on the crystal's structure and ground state.", "The crystal's relaxation moved far from the starting structure.", "Its volume ends 7% smaller than in the measured structure from which it began. The calculation leaves out thermal and zero-point expansion."]}, "run_times": {"this_property": ["HSE06 single point with band energies (76 atoms, 18 k-points, bands at 6 k-points): 40 s on 32 vCPUs (Intel Xeon).", "r²SCAN single point, 2 runs (76 atoms): 11 s (18 k-points) and 30 s (72 k-points) on 16 vCPUs.", "r²SCAN single point with band energies, 2 runs (76 atoms, 18 k-points): 15 s (bands at 39 k-points) and 20 s (bands at 65 k-points) on 16 vCPUs (AMD EPYC).", "r²SCAN+SOC single point with band energies (76 atoms, 18 k-points, with a search for the band edges over many further k-points): 23 s on 16 vCPUs (AMD EPYC).", "Together these used 48 vCPU-minutes.", "Of these, the runs added for a study of the band edges with spin–orbit coupling (methods run: r²SCAN, r²SCAN+SOC) used 26 vCPU-minutes.", "A calculation may also rest on runs that weren't added for it."]}}